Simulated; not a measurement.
{"title": "H• breaking the last Si–Si back bond of (*Si)SiH₂Cl, on Si(111), with one H on each top Si atom", "sort": "a radical's attack on the last back bond", "process": "chemical etching, by neutral molecules or atoms in a vacuum, with no ions, light or solvent", "equation": "(*Si)SiH₂Cl + H(g) → *Si• + SiH₃Cl(g)", "notation": "A star marks an atom that is bound to the rest of the solid, a dot a dangling bond, and (g) one molecule or atom in the gas.", "surface": "Si(111), with one H on each top Si atom. In place of one H, a further Si atom with H, H and Cl was bound to the surface.", "molecules": ["H, hydrogen atom"], "series": [{"series": "A radical breaks one of a surface atom's bonds (the etchant: H; the surface: Si(111), with one H on each top Si atom; the site: 1; the bond: to *Si (a back bond); the atom's bonds to the solid: 1; the atom that the radical attacks: the reacting one; the added atom: Si)", "what_changes": "the atom's end groups", "here": "H₂Cl"}], "method": {"slab": "The slab was cut from the bulk crystal, with 3 bilayers and an H-capped back. The lowest bilayer and its H are held. For this record DFT relaxed all but the 27 held atoms of the slab's 75 (Si₅₅H₁₉Cl), in a periodic cell of 11.53 by 11.53 Å at 120° (1.15 nm²) that is 27.5 Å high.", "dft": "Plane-wave PAW DFT, with a cutoff of 510 eV (around which the plane waves fade out), a 2×2 mesh of k-points shifted from Γ by 0.5 and 0.5 of a step, Gaussian smearing of 0.01 eV and a dipole correction. Each gas is one molecule in a box, at the same cutoff. Structures were converged on r²SCAN+rVV10's own forces, to 0.03 eV/Å unless a doubt says otherwise, by our optimiser, in which a learned potential only chooses the next point. Each energy is then a single point with a search for lower electronic states, magnetic ones included. The values in HSE06-D3(BJ), rev-vdW-DF2 and RPBE are such single points on r²SCAN+rVV10's structures, and not those methods' own minima or saddles. RPBE has no dispersion term, so can put a state that dispersion binds, as it does a large adsorbed molecule, far too high.", "search": "Paths were searched with the potential PET-MAD (PET-MAD-S 1.6, learned from r²SCAN without spin), with D3(BJ) added. From 1 choice of reacting atoms it relaxed 80 poses with the bonds half made, tried to climb from 1 of them to saddles, and drove the bonds from 10 other starts, and found 10 paths, repeats included. 2 of the lowest paths were then tried in DFT. The record gives one that runs downhill from the gas if there is one, and otherwise the lowest, preferring those without side reactions. A lower path, or another reaction altogether, may exist. Any barrier between the gas and the path's start wasn't searched for in DFT. Beside those counts, a second search from 22 new starts, with another learned potential, offered DFT one further path. Paths that begin after some other reaction were refused. The lowest product was also sought by a second search, from new starts.", "clusters": "A value “on a cluster” is the slab's in HSE06-D3(BJ), plus the named method's less HSE06-D3(BJ)'s on H12ClSi5, which is cut from each structure around the reacting atoms, with H on its 9 cut bonds. A gas is its own cluster. Those runs are the DFT code's, all-electron and scalar-relativistic, with the functionals in x2c-TZVPPall with added diffuse functions, and with no counterpoise correction. CCSD(T) is on restricted Hartree–Fock orbitals, with a frozen core and frozen natural orbitals, in x2c-TZVPPall, and MP2 adds the step to x2c-QZVPPall with diffuse functions, without extrapolating. Whatever the cluster leaves out, such as most of a molecule's binding by dispersion, stays the hybrid's. As a test of the cut, the change from r²SCAN+rVV10 to HSE06-D3(BJ) in the reaction energy differs by 0.06 eV between cluster and slab, or 7% of that value.", "zero_point_terms": "They are harmonic, from the vibrations of 9 atoms at and around the reacting bonds, with all the others held."}, "known_errors": ["For five abstractions of H from silanes and germane by H or Br atoms in the gas, whose measured activation energies are 0.03 to 0.22 eV, r²SCAN+rVV10 and HSE06-D3(BJ) gave no barrier, and CCSD(T) on r²SCAN+rVV10's paths was 67% too low, so all missed our mark. The highest step of one atom's removal didn't predict the measured activation energies of eight whole etches of Si and SiO₂, and missed our mark. Three of those, all by halogens or their atoms, had a stage for which no path to a stable product was found, and the other five were off by 0.8 eV on average (about 80%).", "In a random 44 steps with a whole barrier, a harder search from another seed moved that by a mean 0.04 eV (3%), and lowered no highest saddle by over 0.05 eV, but in two it found only a barrier 0.3 or 0.5 eV (5 or 48%) higher. Of eight with a partial or stray path, it lowered one by 1.05 eV (75% of those barriers' mean). Of 11 with no barrier, it gave a saddle in one. ", "Energies are electronic ones, extrapolated to no smearing, with no zero-point, thermal or entropy terms and no spin–orbit coupling. They hold for this slab and coverage, and the slab's size wasn't varied for this case."], "doubts": ["Semilocal DFT spreads an unpaired electron too widely, which usually lowers a radical's barriers, and can remove them."], "reacting_bonds": {"mechanism_searched": "The radical binds to the reacting Si atom, and the bond parts. An attack on the bond's other atom is another step.", "site_and_mechanism": "directly", "bonds_to_form": ["Si72–H76"], "bonds_to_break": ["Si72–Si46"]}, "outcome": "No barrier was found along this path. DFT followed it downhill to the reacted state. It starts 0.05 eV below the reactants apart, with the gas's nearest atom 2.6 Å from one of the surface's. That took a rough scan of the bonds' lengths out of a shallow minimum, which rose by no more than 0.01 eV. The step's largest rise is from the path's end to the products apart.", "values": [{"quantity": "barrier from the path's start to its end", "definition": "No saddle was found, in r²SCAN+rVV10. The other methods didn't test that.", "eV": {"r²SCAN+rVV10": 0.0}}, {"quantity": "largest rise", "definition": "Each method's own largest rise from one state to a later one, between the reactants and the products, among the states that it calculated. In r²SCAN+rVV10 it's from the path's end to the products apart.", "eV": {"r²SCAN+rVV10": 0.24, "CCSD(T) on a cluster": 0.31, "HSE06-D3(BJ)": 0.38, "rev-vdW-DF2": 0.27, "RPBE": 0.04, "ωB97M-V on a cluster": 0.33}, "agreement": "The slab's 3 methods with dispersion span 0.14 eV, or 58% of r²SCAN+rVV10's value.", "zero_point_term_to_add_eV": {"r²SCAN+rVV10": -0.02}}, {"quantity": "adsorption energy", "definition": "The energy of the path's start less that of the reactants apart. It's negative where the gas binds, before it reacts. Only places near the reacting sites were searched.", "eV": {"r²SCAN+rVV10": -0.05, "CCSD(T) on a cluster": 0.0, "HSE06-D3(BJ)": -0.02, "rev-vdW-DF2": -0.04, "RPBE": 0.04, "ωB97M-V on a cluster": 0.04}, "agreement": "The slab's 3 methods with dispersion agree on the sign, and span 0.03 eV. RPBE, without dispersion, has the opposite sign to r²SCAN+rVV10. ωB97M-V on a cluster has the opposite sign to r²SCAN+rVV10.", "zero_point_term_to_add_eV": {"r²SCAN+rVV10": 0.02}}, {"quantity": "reaction energy", "definition": "The energy of the products apart less that of the reactants apart. It's negative where the step releases energy. The surface after was relaxed from this path's end, and may not be in its lowest form.", "eV": {"r²SCAN+rVV10": -0.96, "CCSD(T) on a cluster": -0.88, "HSE06-D3(BJ)": -0.72, "rev-vdW-DF2": -1.01, "RPBE": -1.36, "ωB97M-V on a cluster": -0.86}, "agreement": "The slab's 3 methods with dispersion agree on the sign, and span 0.29 eV, or 30% of r²SCAN+rVV10's value. RPBE, without dispersion, has the same sign as r²SCAN+rVV10.", "zero_point_term_to_add_eV": {"r²SCAN+rVV10": 0.18}}, {"quantity": "reaction energy before anything leaves", "definition": "The energy of the path's end less that of the reactants apart.", "eV": {"r²SCAN+rVV10": -1.2, "CCSD(T) on a cluster": -1.18, "HSE06-D3(BJ)": -1.11, "rev-vdW-DF2": -1.28, "RPBE": -1.23, "ωB97M-V on a cluster": -1.19}, "agreement": "The slab's 3 methods with dispersion agree on the sign, and span 0.17 eV, or 14% of r²SCAN+rVV10's value. RPBE, without dispersion, has the same sign as r²SCAN+rVV10.", "zero_point_term_to_add_eV": {"r²SCAN+rVV10": 0.2}}, {"quantity": "desorption energy of what leaves", "definition": "The energy of the products apart less that of the path's end. It includes the surface's relaxation afterwards, and no barrier to it was searched for.", "eV": {"r²SCAN+rVV10": 0.24, "CCSD(T) on a cluster": 0.31, "HSE06-D3(BJ)": 0.38, "rev-vdW-DF2": 0.27, "RPBE": -0.13, "ωB97M-V on a cluster": 0.33}, "agreement": "The slab's 3 methods with dispersion agree on the sign, and span 0.14 eV, or 58% of r²SCAN+rVV10's value. RPBE, without dispersion, has the opposite sign to r²SCAN+rVV10.", "zero_point_term_to_add_eV": {"r²SCAN+rVV10": -0.02}}], "notes": ["A separate search over sites and conformers found no product of this equation alone that lies more than 0.05 eV below this path's."], "states": {"about": "All of these are r²SCAN+rVV10's, unless a key names another method. An atom's number is its place in the cell, and a bonded neighbour is any atom within about 1.3 times the sum of the covalent radii, which at a saddle can be a mere contact. Energies count from the surface before the step, with any arriving gas far away. Stiff vibrations are the harmonic ones above 1300 cm⁻¹, of the atoms around the reacting bonds alone. Bader's charges are left out where their basins were doubtful, and on a slab with covalent bonds between like atoms, where their signs can mislead. Löwdin's are on another scale, and are too positive by the electrons that their orbitals miss, as their mean shows. Atoms' moments are Hirshfeld's. A slab's gap and edges are those of the whole thin slab at its k-points, surface states and underside included, so they aren't the material's own. Those points omit Γ, so they can overstate even the slab's gap, and serve only to compare states. Where a molecule has no bound empty level, its LUMO is a state of its box. The dipole is the whole cell's, and is positive where its positive end is on top.", "in_order": [{"state": "the surface before the step", "is": "a minimum", "lengths_Å": {"Si72–Si46": 2.34}, "stiff_vibrations_per_cm": [2209, 2220], "bonded_neighbours_Å": {"Si46": "Si72 2.34, Si45 2.35, Si43 2.35, Si37 2.35", "Si72": "H73 1.48, H74 1.48, Cl75 2.07, Si46 2.34"}, "loewdin_charges_e": {"Si46": 0.0, "Si72": 0.63, "mean of all atoms": 0.04}, "gap_eV": {"r²SCAN+rVV10": 1.42, "HSE06-D3(BJ)": 1.85}, "band_edges_from_the_vacuum_eV": {"r²SCAN+rVV10": {"highest_filled": -5.22, "lowest_empty": -3.8}, "HSE06-D3(BJ)": {"highest_filled": -5.47, "lowest_empty": -3.62}}, "dipole_e_Å": -0.11}, {"state": "the arriving gas", "is": "an atom of H", "bonded_neighbours_Å": {"H76": "none"}, "loewdin_charges_e": {"H76": 0.0, "mean of all atoms": 0.0}, "moments_muB": {"molecule": 1.0, "H76": 1.0}}, {"state": "the path's start", "is": "a minimum", "energy_eV": -0.05, "lengths_Å": {"Si72–H76": 2.98, "Si72–Si46": 2.34}, "stiff_vibrations_per_cm": [2205, 2215], "bonded_neighbours_Å": {"Si46": "Si72 2.34, Si45 2.35, Si43 2.35, Si37 2.35", "Si72": "H74 1.48, H73 1.48, Cl75 2.07, Si46 2.34", "H76": "none"}, "loewdin_charges_e": {"Si46": 0.0, "Si72": 0.61, "H76": 0.01, "mean of all atoms": 0.04}, "moments_muB": {"cell": 1.0, "H76": 0.91}, "gap_eV": {"r²SCAN+rVV10": 1.42, "HSE06-D3(BJ)": 1.85}, "dipole_e_Å": -0.11}, {"state": "the path's end", "is": "a minimum", "energy_eV": -1.2, "lengths_Å": {"Si72–H76": 1.48, "Si72–Si46": 3.69}, "stiff_vibrations_per_cm": [2237, 2247, 2249], "bonded_neighbours_Å": {"Si46": "Si45 2.32, Si43 2.33, Si37 2.33", "Si72": "H74 1.48, H73 1.48, H76 1.48, Cl75 2.06", "H76": "Si72 1.48"}, "loewdin_charges_e": {"Si46": 0.03, "Si72": 0.77, "H76": -0.07, "mean of all atoms": 0.04}, "moments_muB": {"cell": 1.0, "Si46": 0.54}, "gap_eV": {"r²SCAN+rVV10": 1.13, "HSE06-D3(BJ)": 1.48}, "dipole_e_Å": 0.03}, {"state": "the surface after the step", "is": "a minimum", "bonded_neighbours_Å": {"Si46": "Si37 2.33, Si45 2.33, Si43 2.33"}, "loewdin_charges_e": {"Si46": 0.03, "mean of all atoms": 0.04}, "moments_muB": {"cell": 1.0, "Si46": 0.59}, "gap_eV": {"r²SCAN+rVV10": 1.11, "HSE06-D3(BJ)": 1.5}, "band_edges_from_the_vacuum_eV": {"r²SCAN+rVV10": {"highest_filled": -5.05, "lowest_empty": -3.94}, "HSE06-D3(BJ)": {"highest_filled": -5.28, "lowest_empty": -3.78}}, "dipole_e_Å": 0.0}, {"state": "the leaving gas", "is": "a molecule of SiH₃Cl", "lengths_Å": {"Si72–H76": 1.48}, "stiff_vibrations_per_cm": [2245, 2255, 2256], "bonded_neighbours_Å": {"Si72": "H73 1.48, H74 1.48, H76 1.48, Cl75 2.05", "H76": "Si72 1.48"}, "loewdin_charges_e": {"Si72": 0.8, "H76": -0.08, "mean of all atoms": 0.06}, "homo_lumo_gap_eV": {"r²SCAN+rVV10": 7.31, "HSE06-D3(BJ)": 7.87}}]}, "structures": {"about": "Positions in Å of the reacting groups and the atoms that hold them, with the vacuum along +z. The minima and saddles are r²SCAN+rVV10's. The slab is periodic in its plane, so two bonded atoms may be printed a cell apart.", "the path's start": "Si37 5.77 5.55 13.76; Si43 1.92 5.55 13.78; Si45 3.84 2.21 13.78; Si46 3.85 4.44 14.53; Si72 4.02 4.52 16.86; H73 5.24 3.83 17.32; H74 4.05 5.93 17.34; Cl75 2.40 3.60 17.76; H76 4.79 4.69 19.74", "the path's end": "Si37 5.77 5.55 13.77; Si43 1.91 5.55 13.78; Si45 3.84 2.21 13.78; Si46 3.84 4.44 14.43; Si72 4.28 4.64 18.09; H73 5.34 3.85 17.44; H74 4.15 5.97 17.45; Cl75 2.49 3.64 17.90; H76 4.55 4.80 19.54"}, "run_times": ["relaxations with the learned potential PET-MAD and D3(BJ) (75 atoms): 46 s on 8 vCPUs (Intel Xeon).", "r²SCAN+rVV10 relaxation, with the learned potential PET-MAD choosing the steps, 8 runs (71 to 76 atoms): 24 to 287 s each on 16 vCPUs (AMD EPYC, Intel Xeon).", "r²SCAN+rVV10 single point, with a search for lower electronic states, 10 runs (71 to 76 atoms): 47 to 418 s each on 16 vCPUs (AMD EPYC, Intel Xeon).", "search for the step's paths with the learned potential PET-MAD and D3(BJ) (76 atoms): 267 s on 16 vCPUs (Intel Xeon).", "starts for a second search with the learned potential PET-MAD and D3(BJ) (76 atoms): 63 s on 8 vCPUs (AMD EPYC).", "searches for saddles and their ends with a learned potential, and not DFT (76 atoms): 12 s on one shared H100.", "single points on a second search's paths with the learned potential PET-MAD and D3(BJ) (76 atoms): 28 s on 4 vCPUs (Intel Xeon).", "r²SCAN+rVV10 relaxation of a molecule in the DFT code, with the learned potential PET-MAD choosing the steps, 3 runs (1 to 5 atoms): 32 to 37 s each on 8 vCPUs (AMD EPYC).", "r²SCAN+rVV10 single point of a molecule in the DFT code, with a search for lower electronic states, 3 runs (1 to 5 atoms): 24 to 39 s each on 8 vCPUs (AMD EPYC).", "r²SCAN+rVV10 search for saddles and their ends in the DFT code, with the learned potential PET-MAD choosing the steps (76 atoms): 961 s on 16 vCPUs (Intel Xeon).", "search for the lowest product with the learned potential PET-MAD and D3(BJ) (76 atoms): 43 s on 16 vCPUs (AMD EPYC).", "first guesses at the step's saddles with the learned potential PET-MAD and D3(BJ) (76 atoms): 88 s on 16 vCPUs (AMD EPYC).", "relaxations with a learned potential, and not DFT (71 atoms): 3 s on one shared H100.", "checks of the proposed structures with the learned potential PET-MAD and D3(BJ) (76 atoms): 29 s on 8 vCPUs (AMD EPYC).", "rev-vdW-DF2 single point of a molecule in the DFT code, with a search for lower electronic states, 2 runs (1 to 5 atoms): 11 to 26 s each on 8 vCPUs (AMD EPYC).", "RPBE single point of a molecule in the DFT code, with a search for lower electronic states, 2 runs (1 to 5 atoms): 8 to 13 s each on 8 vCPUs (AMD EPYC).", "HSE06-D3(BJ) single point of a molecule in the DFT code, with a search for lower electronic states, 2 runs (1 to 5 atoms): 8 to 29 s each on 8 vCPUs (AMD EPYC).", "rev-vdW-DF2 single point, with a search for lower electronic states (75 atoms): 39 s on 16 vCPUs (AMD EPYC).", "RPBE single point, with a search for lower electronic states (75 atoms): 27 s on 16 vCPUs (AMD EPYC).", "HSE06-D3(BJ) single point, with a search for lower electronic states (75 atoms): 13 s on one H200.", "rev-vdW-DF2 single points on 3 structures in the DFT code, with a search for lower electronic states (76 atoms): 207 s on 16 vCPUs (AMD EPYC).", "RPBE single points on 3 structures in the DFT code, with a search for lower electronic states (76 atoms): 162 s on 16 vCPUs (Intel Xeon).", "HSE06-D3(BJ) single points on 3 structures in the DFT code, with a search for lower electronic states (76 atoms): 34 s on one H200.", "r²SCAN+rVV10 force constants by finite differences in the DFT code, 4 runs (71 to 76 atoms): 342 to 1,020 s each on 16 vCPUs (AMD EPYC, Intel Xeon).", "r²SCAN+rVV10 force constants by finite differences in the DFT code, 2 runs (1 to 5 atoms): 29 to 98 s each on 8 vCPUs (AMD EPYC).", "single points of a molecule or a capped cluster in HSE06-D3(BJ), ωB97M-V, r²SCAN+rVV10, in a triple-zeta basis, in the DFT code, 6 runs (1 to 18 atoms): 4 to 56 s each on 8 vCPUs (AMD EPYC, Intel Xeon).", "CCSD(T) of a molecule or a capped cluster in a triple-zeta basis, with MP2 in a quadruple-zeta one, in the DFT code, 3 runs (17 to 18 atoms): 37 to 217 s each on 16 vCPUs (AMD EPYC, Intel Xeon).", "CCSD(T) of a molecule or a capped cluster in a triple-zeta basis, with MP2 in a quadruple-zeta one, in the DFT code, 3 runs (1 to 13 atoms): 3 to 200 s each on 8 vCPUs (AMD EPYC, Intel Xeon)."]}